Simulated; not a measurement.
{"formula": "Cs3SrCd2Br9", "space_group": "P-3m1", "property": "spin–orbit splittings at the band edges", "method": {"name": "r²SCAN with spin–orbit coupling", "program": "dft", "known_error": "In our tests on 11 semiconductors with no atom heavier than tellurium, r²SCAN's split-off energies were typically 5% under the measured ones (in Carrier and Wei, arXiv:cond-mat/0403409), while its gaps are usually too narrow, and its spin splittings have had only one test against measurement (Sakano et al., arXiv:1205.3005)."}, "notes": ["The bands, and so the gap, were made self-consistent with spin–orbit coupling, with no atom moved.", "The crystal has an inversion, which with time reversal keeps every level twofold, so no band's spins are split.", "The remaining notes are on the crystal's structure and ground state.", "The gap of a halide in r²SCAN+rVV10 is typically 25 to 35% too narrow, by our tests."], "values": {"r²SCAN_gap_without_the_coupling_eV": 2.78, "r²SCAN_gap_with_the_coupling_eV": 2.67, "valence_top_at": "A", "conduction_bottom_at": "Γ", "valence_spin_splitting_meV": 0, "valence_spin_splitting_coefficient_α_eV_Å": 0, "conduction_spin_splitting_meV": 0, "conduction_spin_splitting_coefficient_α_eV_Å": 0}, "structure": {"cell": {"a": 7.942, "c": 9.773}, "sites": [["Cs", "1a", 0, 0, 0], ["Cs", "2d", "1/3", "2/3", 0.3261], ["Sr", "1b", 0, 0, 0.5], ["Cd", "2d", "1/3", "2/3", 0.8423], ["Br", "3e", 0.5, 0, 0], ["Br", "6i", 0.1728, 0.8272, 0.6776]], "relaxed_in": "r²SCAN+rVV10", "starting_structure": "a calculated one from the Alexandria database"}, "ground_state": {"method": "r²SCAN+rVV10", "program": "dft", "energy_above_hull_meV_per_atom": 26, "magnetic_order": "none"}, "notes_on_the_results": {"notes": ["Without the coupling, the valence edge at A has three levels within 1.0 meV. With it, the second pair of levels there lies 3.1 meV lower than the first, and the third 210 meV lower. The closest fit to one threefold level has a split-off energy of 208 meV. That doesn't count as a value, since without the coupling another level lies only 246 meV beyond them, and may be among those pairs.", "Without the coupling, the conduction edge isn't a threefold level that lies clear of the other bands, so it gets no split-off energy."]}, "run_times": {"this_property": ["r²SCAN single point, 2 runs (15 atoms): 10 s (18 k-points) and 14 s (100 k-points) on 4 vCPUs (Intel Xeon).", "r²SCAN single point with band energies, 2 runs (15 atoms, 18 k-points): 15 s (bands at 44 k-points) and 20 s (bands at 30 k-points) on 16 vCPUs (Intel Xeon).", "r²SCAN+SOC single point with band energies (15 atoms, 18 k-points, with a search for the band edges over many further k-points): 27 s on 16 vCPUs (Intel Xeon).", "Together these used 18 vCPU-minutes."]}}